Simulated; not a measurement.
{"step": "Pt(CH2CHCH2)2* → Pt(CH2CHCH2)* + CH2CHCH2*", "face": "Pt(111)", "about": "Part of a network of reactions for the thermal atomic layer deposition of Pt on itself. The slab was cut from the crystal at rev-vdW-DF2's lattice (a = 3.954 Å), and is 6.8 Å thick, with its lowest 50% of atoms held. In rev-vdW-DF2's tests of this slab with Cl, CO and an adatom, a finer k-mesh than the energies' moved an energy of adsorption by up to 0.02 eV (1.5%), a wider cell (where the site was the same) by 0.03 eV (1.7%), and more held layers by 0.04 eV (2.7%), where the percentages are of those energies' mean size.", "method": "Plane-wave PAW DFT in our DFT code. rev-vdW-DF2 made the structures and vibrations, from starts that learned potentials proposed, and r²SCAN+rVV10, optB88-vdW and RPBE are single points on those structures. optB88-vdW is close kin to rev-vdW-DF2, so their agreement shows little, and RPBE has no dispersion, so it binds large fragments too weakly. A star marks what is adsorbed. Each fragment is alone in its cell on a clean face, where a film that grows is crowded and rough. Energies are electronic, with no zero-point energy unless they say so. The slab is Pt76, with its lowest 38 atoms held, in a cell of 1.29 nm² by 25 Å, with a dipole correction. Its k-mesh is 2×2 shifted for structures and 3×3 shifted for energies, which are extrapolated from a Gaussian smearing of 0.2 eV. Each energy had a search for lower electronic states. rev-vdW-DF2's also tested for a magnet, and the other methods have spin only where it found one. Wavenumbers are with the slab held still, so by the reduced mass the stretch of a bond to one of its atoms is too low, by up to about half where that atom is much the lighter. Reactants and products are each at their lowest found, and apart, from runs that aren't among those timed here. For a metal complex that any cycle doses, a whole silane, H2, O2, O3 and N2O, that is only among the forms in which it lands from the gas. Free molecules and solids were relaxed in rev-vdW-DF2 too, in cells and meshes of their own, and each method has one cutoff for them and the slab. Atoms count as bonded within 1.22 times the sum of their covalent radii plus 0.1 Å, and hollows of different stacking aren't told apart.", "search": "The learned potential PET-MAD began 32 scans, and refined the lowest, which it also tried at 24 other places. Another learned potential climbed from 32 copies of the lowest tops. DFT tried 2 of the lowest paths, and a lower one may exist. Moves between sites and conformers are taken to be faster than the step. One calculator jumped between all these structures, which is the likely cause of any warning on its trajectory's energy.", "known_errors": ["Against 15 barriers of small molecules on Ru, Rh, Ir and NiAl, derived from measurements (three are those of functionals that match molecular beams, one of them RPBE), the mean absolute error was 0.41 eV (46% of the mean size) in rev-vdW-DF2, 0.50 (55%) in r²SCAN+rVV10, 0.35 (39%) in optB88-vdW and 0.16 (18%) in RPBE. On average rev-vdW-DF2 put the 7 from the gas 0.56 eV (77%) too low, the 5 splittings on the surface 0.29 eV (31%) too low and the 3 recombinations 0.28 eV (22%) too high. In rev-vdW-DF2, 29 differences between them of over 0.2 eV (0.87 on average) were 58% off, and 86% had the right sign. So rev-vdW-DF2 missed our pass mark (0.2 eV and 25%, with differences under 50% off and 85% right in sign). RPBE met it. Trends between faces are barely tested. No measured case had a halogen, a precursor or a large ligand, or was on Mo or a silicide.", "In all 26 whole reactions that were checked against tabulated enthalpies (of metal halides, carbonyls and RuO₄), all four methods put the way from the gaseous precursor to the film too far uphill, by a mean 1.6 to 1.9 eV a molecule (47% to 57% of the mean size). Their spread doesn't show this error, and how it's shared among the steps is unknown.", "A random 162 steps were searched again on PET-MAD alone, about three times as hard and from another seed. In rev-vdW-DF2 its top was over 0.1 eV lower (about 14% of a typical barrier) in 24, and that much higher in 11. Only 10 of the lower ones were converged saddles that lead to the products, and those were at most 0.5 eV lower.", "As a test of the program alone, VASP made r²SCAN+rVV10 single points on the same structures for 1099 steps of smaller fragments without spin. Its barriers differed from our DFT code's by a mean 0.004 eV (0.6% of their mean size), and by at most 0.03."], "outcome": "The top is a saddle that was converged on DFT's forces, with a negative curvature along its mode. DFT relaxations from its two sides gave the structures before and after it. Those could stop at 0.05 eV/Å, so either may be a shelf and no true minimum.", "top_above_the_reactants_eV": {"rev-vdW-DF2": 0.52, "r²SCAN+rVV10": 0.54, "optB88-vdW": 0.53, "RPBE": 0.51, "range": "0.03 eV, 6% of their mean size (0.02 eV without RPBE)"}, "top_above_the_free_molecule_eV": {"rev-vdW-DF2": -2.74, "r²SCAN+rVV10": -3.3, "optB88-vdW": -2.76, "RPBE": -0.7, "range": "2.60 eV, 109% of their mean size (0.56 eV without RPBE)", "signs": "agree"}, "reaction_energy_eV": {"rev-vdW-DF2": -0.24, "r²SCAN+rVV10": -0.3, "optB88-vdW": -0.21, "RPBE": -0.28, "range": "0.09 eV, 35% of their mean size (0.09 eV without RPBE)", "signs": "agree"}, "rates": {"about": "By transition-state theory, at kT/h over the highest in free energy of the top and the two sides, with no tunnelling, diffusion or count of equivalent paths. Where two fragments meet, a constant is per site, and is to be multiplied by both coverages. The adsorbate's atoms vibrate harmonically on a rigid slab, with imaginary modes and those under 50 cm⁻¹ raised to that, which understates the entropy of what is loosely bound.", "°C": [200, 300, 400], "forward": {"rev-vdW-DF2_zero_point_change_to_the_top_eV": -0.04, "rev-vdW-DF2_prefactor_over_the_top_at_300_°C_per_s": "2.1e+13", "log10_rate_constant_per_s": {"rev-vdW-DF2": [8.1, 9.0, 9.7], "r²SCAN+rVV10": [7.9, 8.9, 9.6], "optB88-vdW": [8.0, 9.0, 9.7], "RPBE": [8.2, 9.2, 9.9], "range": [0.3, 0.3, 0.3], "range_without_RPBE": [0.2, 0.1, 0.1]}}, "backward": {"rev-vdW-DF2_zero_point_change_to_the_top_eV": -0.03, "rev-vdW-DF2_prefactor_over_the_top_at_300_°C_per_s": "1.0e+13", "log10_rate_constant_per_s": {"rev-vdW-DF2": [5.2, 6.6, 7.6], "r²SCAN+rVV10": [4.4, 6.0, 7.1], "optB88-vdW": [5.5, 6.8, 7.8], "RPBE": [4.9, 6.4, 7.4], "range": [1.1, 0.8, 0.7], "range_without_RPBE": [1.1, 0.8, 0.7]}}, "from_the_gas": {"about": "Of an ideal gas that is trapped at every collision, and then either leaves or takes this step, on 15 sites a nm².", "collisions_per_site_and_s_at_10_Pa": [4800.0, 4400.0, 4100.0], "log10_chance_per_collision": {"rev-vdW-DF2": [0.0, 0.0, 0.0], "r²SCAN+rVV10": [0.0, 0.0, 0.0], "optB88-vdW": [0.0, 0.0, 0.0], "RPBE": [0.0, -0.1, -0.4], "range": [0.0, 0.1, 0.4], "range_without_RPBE": [0.0, 0.0, 0.0]}}}, "in_rev-vdW-DF2": {"apart": {"Pt(CH2CHCH2)2*": "Pt to 3 Pt; C to 1 Pt (×3)", "Pt(CH2CHCH2)*": "Pt to 3 Pt; C to 1 Pt", "CH2CHCH2*": "C to 1 Pt (×3)"}, "along_the_path": {"before": {"eV_against_the_top_on_the_structures_mesh": -0.28, "parting_Pt1–C10_Å": 2.17, "bonded": "Pt to 3 Pt; C to 1 Pt (×3)"}, "top": {"eV_against_the_top_on_the_structures_mesh": 0.0, "parting_Pt1–C10_Å": 2.55, "bonded": "Pt to 3 Pt; C to 1 Pt (×3)"}, "after": {"eV_against_the_top_on_the_structures_mesh": -0.56, "parting_Pt1–C10_Å": 3.72, "bonded": "Pt to 3 Pt; C to 1 Pt (×4)"}}, "at_the_top": {"bonds_to_the_slab_Å": {"Pt1–Pt(s)": [2.58, 2.59, 2.71], "C7–Pt(s)": [2.1], "C13–Pt(s)": [2.17], "C15–Pt(s)": [2.1]}, "own_bonds_Å": {"Pt1–C2": 2.14, "Pt1–C5": 2.19, "C2–C5": 1.42, "C5–C7": 1.49, "C10–C13": 1.44, "C13–C15": 1.49}, "bader_charge_e": 0.18, "bader_charges_e": {"Pt1": 0.12, "C2": -0.1, "C5": -0.03, "C7": -0.04, "C10": -0.1, "C13": -0.04, "C15": -0.05}, "work_function_eV": {"clean": 5.95, "with_it": 4.67}, "d_band_centre_of_the_bonded_atoms_when_clean_eV": -2.18, "largest_move_of_a_slab_atom_Å": 0.21, "wavenumbers_cm-1": "177i 65 84 93 118 128 132 136 213 224 324 377 388 399 438 537 556 564 712 713 743 811 877 909 933 947 951 986 1004 1033 1057 1143 1167 1183 1195 1334 1347 1394 1398 1401 1446 2933 2950 2987 2994 2997 3012 3025 3030 3082 3115", "structure_Å": "Pt1 0.00 0.00 1.96; C2 0.77 -0.78 3.79; H3 0.02 -0.61 4.58; H4 1.78 -0.43 4.02; C5 0.60 -1.88 2.90; H6 -0.32 -2.46 2.97; C7 1.76 -2.60 2.29; H8 1.76 -3.65 2.61; H9 2.71 -2.12 2.53; C10 0.47 2.38 2.76; H11 0.98 1.72 3.47; H12 -0.60 2.56 2.92; C13 1.27 3.45 2.24; H14 2.34 3.38 2.45; C15 0.76 4.86 2.16; H16 -0.27 4.97 2.52; H17 1.44 5.57 2.66; Pt(s) -0.85 -1.68 0.01; Pt(s) -1.22 1.15 -0.01; Pt(s) 1.58 -0.01 -0.07; Pt(s) 1.74 -2.78 0.20; Pt(s) 1.11 2.73 0.20; Pt(s) 0.77 5.49 0.16"}}, "run_times": ["a search for a fragment's poses with the learned potential PET-MAD (93 atoms): 1,245 s on 16 vCPUs (AMD EPYC).", "a search for a step's saddles with the learned potential PET-MAD (93 atoms): 1,306 s on 16 vCPUs (Intel Xeon).", "rev-vdW-DF2 search for a saddle and its ends in our DFT code, with the learned potential PET-MAD choosing the steps (93 atoms): 1,109 s on 16 vCPUs (Intel Xeon).", "rev-vdW-DF2 relaxation of a slab in our DFT code (76 atoms): 85 s on 16 vCPUs (Intel Xeon).", "rev-vdW-DF2 single point on a slab in our DFT code, with a search for lower electronic states, 3 runs (76 to 93 atoms): 26 to 619 s each on 16 vCPUs (AMD EPYC, Intel Xeon).", "r²SCAN+rVV10 single point on a slab in our DFT code, with a search for lower electronic states, 2 runs (76 to 93 atoms): 201 to 737 s each on 16 vCPUs (AMD EPYC, Intel Xeon).", "optB88-vdW single point on a slab in our DFT code, with a search for lower electronic states, 2 runs (76 to 93 atoms): 106 to 315 s each on 16 vCPUs (AMD EPYC, Intel Xeon).", "RPBE single point on a slab in our DFT code, with a search for lower electronic states, 2 runs (76 to 93 atoms): 88 to 134 s each on 16 vCPUs (Intel Xeon).", "searches for saddles and their ends with a learned potential, and not DFT (93 atoms): 29 s on one shared H100.", "rev-vdW-DF2 force constants of an adsorbate by finite differences in our DFT code, 3 runs (93 atoms): 767 to 1,646 s each on 16 vCPUs (AMD EPYC, Intel Xeon)."]}